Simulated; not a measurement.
{"formula": "MnC12N4H8Se2Cl2", "space_group": "P-1", "property": "refractive index and optical absorption", "method": {"name": "r²SCAN+rVV10 by independent particles, moved to HSE06's gap, without excitons, local fields, phonons or spin–orbit coupling", "program": "dft", "known_error": "We have no test on magnets, and in our tests on 54 other crystals with direct gaps over 1.2 eV, it missed the refractive index measured below the gap by 3% on average."}, "notes": ["In a magnet one shift for all transitions is crude, and those within an ion's own shell, which colour many such crystals, are missing. Local fields would lower the index and the absorption most for light polarised perpendicular to its chains.", "The onsets share the error of HSE06's gap. We have no test on such magnets, and in our tests on 44 magnetic insulators of 3d metals HSE06 missed the measured gap by 0.7 eV on average.", "The remaining notes are on the crystal's structure and ground state.", "Without a U, the gap in r²SCAN+rVV10 of a compound with moments on an open d shell can be several times too narrow.", "r²SCAN+rVV10 can choose the wrong magnetic order, or give one to a crystal that really has none."], "values": {"refractive_index_at_long_wavelengths": 2.0, "electronic_permittivity": 3.98, "refractive_index_at_589_nm": 2.1, "refractive_index_at_589_nm_by_polarisation": {"at 25° from a": 1.69, "at 19° from c": 2.09, "at 18° from b": 2.44}, "birefringence_at_long_wavelengths": 0.625, "birefringence_at_589_nm": 0.749, "abbe_number": null, "onset_of_direct_absorption_at_1_per_μm_eV": 2.72, "onset_above_band_gap_eV": 0.01, "onset_of_direct_absorption_at_10_per_μm_eV": 3.57, "direct_absorption_at_589_nm_per_μm": 0, "efficiency_of_an_ideal_solar_cell_0.5_μm_thick_by_direct_absorption_percent": 6.4}, "structure": {"cell": {"a": 3.693, "b": 9.228, "c": 10.59, "alpha": 79.65, "beta": 82.22, "gamma": 82.74}, "sites": [["Mn", "1a", 0, 0, 0], ["C", "2i", 0.0635, 0.5066, 0.6842], ["C", "2i", 0.0593, 0.3545, 0.1363], ["C", "2i", 0.0739, 0.4803, 0.1858], ["C", "2i", 0.0934, 0.7675, 0.7821], ["C", "2i", 0.2078, 0.6217, 0.6015], ["C", "2i", 0.2217, 0.7556, 0.6482], ["N", "2i", 0.1335, 0.8967, 0.8161], ["N", "2i", 0.3535, 0.8744, 0.5759], ["H", "2i", 0.0519, 0.4023, 0.652], ["H", "2i", 0.1672, 0.3452, 0.0377], ["H", "2i", 0.195, 0.5737, 0.1255], ["H", "2i", 0.3136, 0.6145, 0.502], ["Se", "2i", 0.3326, 0.0133, 0.6742], ["Cl", "2i", 0.4911, 0.1687, 0.8959]], "relaxed_in": "r²SCAN+rVV10", "starting_structure": "a measured one from the Crystallography Open Database"}, "ground_state": {"method": "r²SCAN+rVV10", "program": "dft", "energy_above_hull_meV_per_atom": 302, "magnetic_order": "antiferromagnetic"}, "notes_on_the_results": {"notes": ["Every transition is moved up by 1.22 eV, which makes the least direct gap 2.72 eV, as in HSE06. That is also its band gap, to within 0.02 eV.", "The transition across r²SCAN+rVV10's least direct gap is weak: its Kane energy 2|p|²/m is 0.05 eV, as a mean over polarisations. The first transition at that point whose mean Kane energy is 1 eV or more lies 1.57 eV higher.", "Some polarisation reaches 1 per μm at 2.72 eV, and each has done so by 3.48 eV. But they don't all reach it at once until 3.69 eV.", "Up to 10 eV, the mean ε₂, smoothed, has 5 peaks, of which the lowest in energy and the most prominent are 0.26 at 3.0 eV, 8.1 at 4.3 eV, 4.7 at 6.6 eV and 3.0 at 9.0 eV.", "The mean index rises by 0.1029 from 656 to 486 nm, for an Abbe number of 10.7, which doesn't count, since the crystal absorbs at or near those wavelengths.", "Sunlight (AM1.5G) offers 3.9 mA/cm² above the band gap of 2.71 eV, of which a film 500 nm thick on a mirror, with no reflection at its front, absorbs 2.9. With only the radiative loss of a perfect absorber with that gap, a film's efficiency would be 6.4%."]}, "run_times": {"this_property": ["HSE06 single point with band energies (58 atoms, 12 k-points, bands at 9 k-points, spin-polarised): 1.9 min on 32 vCPUs (AMD EPYC).", "r²SCAN+rVV10 single point with independent-particle optics, 2 runs (58 atoms, 60 k-points, spin-polarised): 2.1 min (1 k-point for the optics, 82 empty bands) and 61 min (167 empty bands) on 16 vCPUs (AMD EPYC).", "Together these used 18 vCPU-hours."]}}